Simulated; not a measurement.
{"formula": "Ti6AgIn5", "space_group": "Cmmm", "property": "magnetic moments under pressure", "method": {"name": "r²SCAN, from cells of slightly less and more volume with the shape and atoms relaxed, at 0 K", "program": "dft", "known_error": "In our tests of r²SCAN on three strongly magnetic metals, the net moment's fall with pressure was within 12% of the measured one in two of them, but three times too small in YFe₂, and in 29 crystals whose d ln m/d ln V was 1 or more, another meta-GGA found no magnetic order in half, and typically differed by a factor of two in the rest."}, "notes": ["The remaining notes are on the crystal's structure and ground state.", "r²SCAN can give a metal moments that are too large, or that the real one lacks, and can choose the wrong order."], "values": {"log_moment_slope_with_log_volume": 0.91, "hydrostatic_bulk_modulus_GPa": 100}, "structure": {"cell": {"a": 4.185, "b": 12.563, "c": 8.664}, "sites": [["Ti", "4k", 0, 0, 0.2484], ["Ti", "8n", 0, 0.3343, 0.246], ["Ag", "2b", 0.5, 0, 0], ["In", "2c", 0.5, 0, 0.5], ["In", "4i", 0, 0.1603, 0], ["In", "4j", 0, 0.1669, 0.5]], "relaxed_in": "r²SCAN", "starting_structure": "a calculated one from the Alexandria database"}, "ground_state": {"method": "r²SCAN", "program": "dft", "energy_above_hull_meV_per_atom": 0, "magnetic_order": "antiferromagnetic"}, "notes_on_the_results": {"notes": ["With 2% less and more volume (steps of 0.02 in ln V), and the shape and atoms relaxed, in the same magnetic order, the pressure changes by +2.10 and −1.91 GPa, which is a bulk modulus of 100 GPa. Each 1% of volume changes a by 0.32%, b by 0.33% and c by 0.36%.", "The integral of the spin density's size, which is 0.70 μB per atom, changes by −1.78% when squeezed and by +1.87% when stretched, so d ln m/d ln V is 0.91."]}, "run_times": {"this_property": ["r²SCAN relaxation in a fixed cell, 6 runs (12 atoms, 400 k-points, spin-polarised): from 58 s to 99 s (both of those: 2 steps) on 16 vCPUs (Intel Xeon), summing to 7.4 min."]}}